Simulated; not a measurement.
{"material": "amorphous Zn₅₃Ga₄₇ oxide", "family": "amorphous oxide semiconductors", "design": {"base": "Zn", "second": "Ga", "second_percent": 47, "third": null, "third_percent": 0, "fourth": null, "fourth_percent": 0}, "nominal_atomic_percent": {"Ga": 21.03, "O": 55.26, "Zn": 23.71}, "method": "One cell of this glass, which learned potentials quenched from the melt and DFT then relaxed. One cell's values scatter about the glass's. Springs kept the hot anions from pairing. So fast a quench leaves more disorder than a real glass has, and the composition may really crystallise or unmix. VASP then calculated the cells in r²SCAN+rVV10 at one k-point, without spin. A cell counts as relaxed if no force is over 0.15 eV/Å. A learned potential proposes how the ions follow a strain or a field, and directions in which it slides are pinned. That can leave one cell's modulus a fifth too high. The moduli are Voigt's averages, an upper bound. Neighbours are counted within 1.32 times the cation's usual distance to its three nearest anions, and their means are over the cations. The mean bond length averages each kind of bond's median. The formation energy is from the elements' crystals and molecules, whose runs had their own cutoff and k-meshes, with no correction. The electrons' responses are plain r²SCAN's. ε∞ is from our DFT code, by perturbation theory on a 3×3×3 mesh, with the cells as VASP had relaxed them. The ions' part of κ is VASP's, with Born charges from a finite field at one k-point. The spectrum is VASP's, of independent electrons on a 3×3×3 mesh, with the empty bands raised by HSE06's shift. Tauc's line is fitted where α is 30,000 to 200,000 per cm, and no gap is given where it ends well below the cells' lowest transitions. The index is at 633 nm, from our DFT code's ε∞, with that spectrum's dispersion.", "check_against_measurements": {"summary": "Against measurements on dense films and bulk glasses of oxides and oxynitrides, this method's mean error, and its root-mean-square error in a change, were: density 1% low and 5% (45 cases); Young's modulus 18% low and 21% (29 cases); index 1% high and 3% (34 cases); dielectric constant κ 3% low and 37% (76 cases); Tauc gap 13% low and 23% (31 cases, and 1 with no value). Over amorphous materials of all sorts, they were 1% high and 2% for 50 bond lengths, and 1% high and 13% for 53 coordination numbers. No formation energy or thermal conductivity was compared. Those cases had ε∞ from VASP's finite field at one k-point, so the index and κ with our DFT code's ε∞ haven't been compared with measurements.", "properties": {"density": {"bar": "met", "least_change_taken_as_resolved": "12%"}, "Young's modulus": {"bar": "missed, with an error in a change of 21% (23% among films), against a bar of 11% and 64% for predicting no change", "least_change_taken_as_resolved": "26%"}, "refractive index": {"bar": "missed, with an error in a change of 4.1% among films, against a bar of 3.5% and 19% for predicting no change", "least_change_taken_as_resolved": "7%"}, "dielectric constant κ": {"bar": "missed, with an error in a change of 37% (45% among films), against a bar of 15% and 90% for predicting no change", "least_change_taken_as_resolved": "57%"}, "mean bond length": {"bar": "missed, with an error in a change of 2.7% among films, against a bar of 2% and 22% for predicting no change", "least_change_taken_as_resolved": "4%"}, "mean coordination number": {"bar": "missed, with an error in a change of 13% (15% among films), against a bar of 10% and 69% for predicting no change", "least_change_taken_as_resolved": "17%"}}}, "atoms_in_the_cell": {"Ga": 22, "O": 57, "Zn": 24}, "density_g_per_cm3": 5.182, "youngs_modulus_gpa": 83.878, "mean_coordination": 4.283, "mean_bond_length_angstrom": 1.936, "formation_energy_ev_per_atom": -1.774, "static_dielectric_constant": 11.197, "refractive_index": 1.961, "bulk_modulus_gpa": 62.953, "shear_modulus_gpa": 32.818, "electronic_dielectric_constant": 3.7, "hse06_gap_between_levels_at_gamma_ev": 2.993, "failures": [], "structure_from_the_learned_potential": {"cubic_cell_side_angstrom": 10.912, "positions_angstrom": {"Ga": [[9.227, 4.838, 2.832], [0.173, 2.053, 3.832], [1.465, 10.88, 7.533], [2.712, 3.916, 4.944], [1.977, 0.024, 2.144], [4.731, 5.241, 2.677], [3.069, 8.321, 8.722], [7.343, 2.205, 2.795], [7.395, 0.865, 5.747], [1.146, 6.465, 10.407], [8.374, 10.139, 3.18], [0.417, 6.25, 4.691], [0.543, 4.0, 1.15], [8.717, 3.416, 10.824], [8.676, 7.682, 6.665], [0.617, 1.124, 10.312], [9.887, 7.409, 1.926], [6.745, 5.517, 8.392], [7.147, 5.731, 5.118], [4.725, 10.603, 7.356], [6.074, 8.967, 4.814], [3.319, 7.108, 5.552]], "O": [[5.083, 5.851, 9.084], [4.912, 1.121, 8.538], [2.609, 3.987, 8.328], [1.924, 5.075, 0.43], [8.138, 6.697, 8.107], [1.489, 9.271, 8.505], [1.712, 9.111, 2.367], [8.46, 10.481, 4.985], [9.789, 2.055, 10.077], [2.047, 1.204, 8.936], [7.855, 1.578, 7.354], [3.393, 4.054, 3.145], [9.441, 9.153, 7.341], [4.697, 9.177, 8.527], [1.958, 10.85, 0.309], [0.424, 0.441, 3.018], [1.88, 7.344, 4.438], [3.107, 0.148, 6.606], [5.685, 1.9, 2.112], [7.273, 2.214, 10.55], [7.742, 4.854, 9.892], [10.872, 7.595, 0.384], [7.619, 10.458, 9.703], [6.931, 2.214, 4.603], [9.996, 4.035, 7.705], [6.027, 4.935, 3.924], [4.405, 8.265, 4.649], [1.811, 2.322, 4.583], [8.088, 3.645, 1.845], [9.727, 8.933, 2.926], [2.778, 7.417, 10.28], [4.244, 6.841, 1.962], [3.887, 2.444, 0.167], [0.781, 9.897, 5.807], [10.627, 0.589, 7.797], [1.272, 2.46, 0.524], [4.012, 2.677, 5.861], [10.673, 3.531, 2.763], [0.407, 6.282, 8.745], [10.718, 6.106, 2.965], [1.013, 4.721, 5.562], [3.516, 0.591, 2.992], [10.35, 10.523, 10.583], [5.973, 10.46, 6.011], [8.769, 4.965, 4.644], [6.583, 4.814, 6.666], [3.785, 5.319, 5.695], [2.854, 7.17, 7.316], [5.424, 4.822, 0.935], [6.544, 9.685, 3.179], [8.342, 6.384, 1.971], [9.87, 1.962, 5.191], [7.261, 7.582, 5.413], [4.775, 10.284, 0.402], [10.054, 4.713, 0.18], [10.318, 7.069, 5.989], [8.352, 0.751, 2.147]], "Zn": [[0.532, 9.437, 3.949], [6.827, 1.277, 8.919], [3.644, 0.634, 10.317], [5.704, 2.943, 0.363], [0.86, 9.256, 0.27], [9.528, 5.551, 9.031], [9.434, 10.099, 8.928], [5.939, 9.687, 10.016], [9.593, 2.193, 8.09], [8.623, 0.577, 0.221], [4.192, 6.219, 0.037], [0.44, 8.288, 7.126], [5.652, 3.531, 5.399], [9.695, 3.756, 5.824], [2.543, 3.495, 10.218], [0.94, 4.783, 7.568], [10.039, 0.012, 5.999], [5.322, 10.84, 2.13], [7.189, 5.542, 0.776], [3.412, 2.257, 7.72], [3.825, 5.407, 7.698], [3.723, 2.431, 2.169], [3.098, 7.963, 2.881], [3.205, 1.029, 4.888]]}}, "structure_relaxed_by_dft": {"cubic_cell_side_angstrom": 10.876, "positions_angstrom": {"Ga": [[9.152, 4.861, 2.811], [0.081, 2.022, 3.886], [1.439, 10.783, 7.546], [2.649, 3.875, 4.93], [1.878, 10.875, 2.164], [4.636, 5.19, 2.647], [3.122, 8.295, 8.722], [7.275, 2.226, 2.704], [7.985, 1.319, 5.606], [1.154, 6.448, 10.395], [8.391, 10.114, 3.175], [0.402, 6.229, 4.595], [0.55, 4.043, 1.238], [8.702, 3.433, 10.762], [8.654, 7.566, 6.624], [0.621, 1.177, 10.355], [9.881, 7.425, 1.868], [6.706, 5.454, 8.369], [7.029, 5.745, 5.074], [4.76, 10.567, 7.291], [6.052, 9.024, 4.829], [3.275, 7.142, 5.502]], "O": [[5.036, 5.869, 9.029], [4.875, 1.098, 8.544], [2.615, 3.986, 8.304], [1.94, 5.065, 0.446], [8.118, 6.597, 8.072], [1.511, 9.261, 8.693], [1.708, 9.057, 2.367], [8.518, 10.53, 4.978], [9.818, 2.107, 10.032], [1.944, 1.249, 8.905], [7.891, 1.766, 7.356], [3.275, 4.006, 3.113], [9.498, 8.918, 7.476], [4.733, 9.122, 8.481], [1.96, 10.85, 0.325], [0.36, 0.378, 3.14], [1.855, 7.321, 4.352], [3.082, 0.173, 6.639], [5.615, 1.879, 2.054], [7.275, 2.186, 10.491], [7.68, 4.828, 9.884], [10.844, 7.63, 0.315], [7.591, 10.437, 9.645], [6.902, 2.274, 4.504], [10.021, 4.062, 7.728], [5.943, 4.904, 3.885], [4.387, 8.262, 4.588], [1.691, 2.269, 4.712], [8.037, 3.681, 1.777], [9.71, 8.851, 3.004], [2.796, 7.381, 10.263], [4.263, 6.819, 1.926], [3.858, 2.42, 0.104], [0.9, 9.604, 5.931], [10.533, 0.508, 7.649], [1.284, 2.469, 0.665], [3.956, 2.676, 5.838], [10.571, 3.505, 2.8], [0.444, 6.328, 8.685], [10.722, 6.052, 2.842], [0.948, 4.703, 5.524], [3.446, 0.591, 2.992], [10.303, 10.532, 10.565], [5.992, 10.437, 5.998], [8.689, 5.046, 4.607], [6.477, 4.802, 6.624], [3.693, 5.334, 5.659], [2.735, 7.221, 7.267], [5.36, 4.753, 0.912], [6.561, 9.657, 3.153], [8.312, 6.413, 1.921], [9.661, 2.171, 5.191], [7.212, 7.582, 5.41], [4.751, 10.197, 0.416], [10.068, 4.74, 0.151], [10.285, 7.0, 5.927], [8.354, 0.782, 2.146]], "Zn": [[0.634, 9.255, 4.018], [6.808, 1.297, 8.815], [3.642, 0.597, 10.276], [5.674, 2.897, 0.292], [0.935, 9.246, 10.82], [9.515, 5.552, 9.047], [9.38, 10.079, 8.921], [5.924, 9.662, 9.976], [9.691, 2.193, 8.04], [8.573, 0.603, 0.215], [4.206, 6.182, 0.019], [0.566, 7.955, 7.302], [5.612, 3.472, 5.362], [9.74, 4.001, 5.831], [2.5, 3.485, 10.189], [0.98, 4.762, 7.555], [9.991, 10.293, 6.101], [5.28, 10.784, 2.151], [7.111, 5.513, 0.818], [3.358, 2.21, 7.693], [3.82, 5.392, 7.623], [3.635, 2.393, 2.092], [3.164, 7.996, 2.82], [3.162, 1.007, 4.884]]}}, "run_times": ["melt and quench on the learned potential PET-MAD-S 1.6, 2 runs (96 atoms): 5,870 to 8,050 s each on 4 vCPUs (AMD EPYC).", "r²SCAN response to a field in our DFT code, 4 runs (96 to 103 atoms): 24 to 27 s each on one H100."]}